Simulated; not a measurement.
{"step": "NbCl5* → NbCl4* + Cl*", "covered_by": "Cl*, 12 in the cell, or 7.8 a nm²", "face": "NbSi₂(10-12)", "about": "Part of a network of reactions for the thermal atomic layer deposition of NbSi2 on itself. The slab was cut from the crystal at rev-vdW-DF2's lattice (a = 4.810, c = 6.607 Å), and is 7.6 Å thick, with its lowest 52% of atoms held and Si outermost. In rev-vdW-DF2 it had the lowest surface energy, by only 1 to 3%, of 24 endings of 6 low-index faces that aren't polar, each in its smallest cell, at chemical potentials midway between those of the film's equilibria with its two neighbouring solids. In rev-vdW-DF2's tests of this slab with Cl, CO and an adatom, a finer k-mesh than the energies' moved an energy of adsorption by up to 0.006 eV (0.5%), a wider cell (where the site was the same) by 0.01 eV (1.0%), and more held layers by 0.03 eV (2.5%), where the percentages are of those energies' mean size.", "method": "Plane-wave PAW DFT in our DFT code. rev-vdW-DF2 made the structures and vibrations, from starts that learned potentials proposed, and r²SCAN+rVV10, optB88-vdW and RPBE are single points on those structures. optB88-vdW is close kin to rev-vdW-DF2, so their agreement shows little. RPBE has no dispersion, so it binds large fragments too weakly, to the slab and to each other. A star marks what is adsorbed. Energies are electronic, with no zero-point energy unless they say so. PET-MAD ran with D3 dispersion. The slab is Nb27Si60, with its lowest 45 atoms held, in a cell of 1.53 nm² by 25 Å, with a dipole correction. Its k-mesh is 2×2 shifted for structures and 3×3 shifted for energies, which are extrapolated from a Gaussian smearing of 0.2 eV. Each energy had a search for lower electronic states. rev-vdW-DF2's also tested for a magnet, and the other methods have spin only where it found one. In a bond or a structure the slab's atoms are marked (s) and the layer's (l), and z is from the slab's highest atom under the layer alone. Atoms count as bonded within 1.22 times the sum of their covalent radii plus 0.1 Å, and hollows of different stacking aren't told apart. Wavenumbers are with the slab held still, so by the reduced mass the stretch of a bond to one of its atoms is too low, by up to about half where that atom is much the lighter. The layer is held still too, so the stretch of a heavy atom's bond to one of its light atoms can be several times too low. The layer's copies are spectators, and whatever the equation names is added to them. Every structure has that same count, which stay whole on the slab but are arranged anew, and its energy is taken against the layer alone, as its own search arranged it, which needn't be the lowest way. What is added can squeeze the spectators into the rest of a small cell, which can cost more than on a wide face at this coverage. Only a metal atom that is added, bare or in a complex, may bond to spectators, and not if one of its ligands is their like. Any other bond to one counts as another species, and so as another step. Whether such a layer would form, or last at a process's temperature, isn't tested here. Each reactant and product is at its lowest found, in a cell of its own with the whole layer. But NbCl5* was sought by landing the free molecule, so a lower form may lie behind a barrier. A path may pass through such a form, and the values still count from the given one.", "the_layer_alone_in_rev-vdW-DF2": {"copies_by_their_bonds": {"Cl to 1 Nb and 1 Si": 6, "Cl to 1 Si": 5, "Cl to 1 Nb": 1}, "it_rebuilds_the_face": "It moves atoms of the slab by up to about 1.1 Å."}, "search": "The learned potential PET-MAD began 18 scans and 40 guesses with the bonds half made, tried tops in 64 further arrangements of the spectators, and refined the lowest. DFT tried 3 of its lowest paths, and a lower one may exist. Moves between sites, of the spectators too, are taken to be faster than the step.", "known_errors": ["Against 15 barriers of small molecules on Ru, Rh, Ir and NiAl, derived from measurements (three are those of functionals that match molecular beams, one of them RPBE), the mean absolute error was 0.41 eV (46% of the mean size) in rev-vdW-DF2, 0.50 (55%) in r²SCAN+rVV10, 0.35 (39%) in optB88-vdW and 0.16 (18%) in RPBE. On average rev-vdW-DF2 put the 7 from the gas 0.56 eV (77%) too low, the 5 splittings on the surface 0.29 eV (31%) too low and the 3 recombinations 0.28 eV (22%) too high. In rev-vdW-DF2, 29 differences between them of over 0.2 eV (0.87 on average) were 58% off, and 86% had the right sign. So rev-vdW-DF2 missed our pass mark (0.2 eV and 25%, with differences under 50% off and 85% right in sign). RPBE met it. Trends between faces are barely tested. No measured case had a halogen, a precursor or a large ligand, or was on Mo or a silicide.", "In all 26 whole reactions that were checked against tabulated enthalpies (of metal halides, carbonyls and RuO₄), all four methods put the way from the gaseous precursor to the film too far uphill, by a mean 1.6 to 1.9 eV a molecule (47% to 57% of the mean size). Their spread doesn't show this error, and how it's shared among the steps is unknown.", "That check is of clean faces. Among spectators only two values were checked, water's binding among O on Ru and CO's barrier to burning among O on Rh (with 0.44 of a layer, against the measured 0.5), and the mean absolute error was 0.18 eV (20% of the mean size) in rev-vdW-DF2, 0.33 (37%) in r²SCAN+rVV10, 0.18 (21%) in optB88-vdW and 0.27 (30%) in RPBE. These are too few for a pass.", "A lower arrangement may exist. A fragment that is no step's reactant has seldom had such a start.", "Of 161 random states and tops on covered faces, a search twice as long from another seed found one lower by over 0.1 eV for 29 (18%), by 1.12 eV at most, and only a higher one for 25. It found one for 1 of the 2 that had none.", "In 14 random cases with no spin in the narrower cells, VASP's r²SCAN+rVV10 gave the saddles' heights over their two ends within 0.008 eV of this program's on average (1.0% of their mean size), and 0.04 eV at worst."], "outcome": "The top is a saddle that was converged on DFT's forces, with a negative curvature along its mode. DFT relaxations from its two sides gave the structures before and after it. Those could stop at 0.05 eV/Å, so either may be a shelf and no true minimum.", "top_above_the_reactants_eV": {"covered": {"rev-vdW-DF2": 2.34, "r²SCAN+rVV10": 2.51, "optB88-vdW": 2.6, "RPBE": 4.91, "range": "2.57 eV, 83% of their mean size (0.26 eV without RPBE)"}, "clean": {"rev-vdW-DF2": 0.36, "r²SCAN+rVV10": 0.08, "optB88-vdW": 0.25, "RPBE": 0.33}}, "top_above_the_free_molecule_eV": {"covered": {"rev-vdW-DF2": 1.9, "r²SCAN+rVV10": 2.03, "optB88-vdW": 1.98, "RPBE": 5.21, "range": "3.31 eV, 119% of their mean size (0.13 eV without RPBE)", "signs": "agree"}, "clean": {"rev-vdW-DF2": -2.22, "r²SCAN+rVV10": -2.57, "optB88-vdW": -2.19, "RPBE": -0.52}}, "rise_of_the_top_from_the_clean_face_eV": {"rev-vdW-DF2": 4.12, "r²SCAN+rVV10": 4.6, "optB88-vdW": 4.17, "RPBE": 5.73, "range": "1.61 eV, 35% of their mean size (0.48 eV without RPBE)", "signs": "agree"}, "rates": {"about": "By transition-state theory, at kT/h over the highest in free energy of the top and the two sides, with no tunnelling, diffusion or count of equivalent paths. Where two fragments meet, a constant is per site, and is to be multiplied by both coverages. The adsorbate's atoms vibrate harmonically on a rigid slab, with imaginary modes and those under 50 cm⁻¹ raised to that, which understates the entropy of what is loosely bound. They leave out the layer's own vibrations and the entropy of its arrangements. The products apart have no energy here, so no rise to them is counted.", "°C": [200, 300, 400], "forward": {"rev-vdW-DF2_zero_point_change_to_the_top_eV": 0.02, "rev-vdW-DF2_prefactor_over_the_top_at_300_°C_per_s": "1.1e+10", "log10_rate_constant_per_s": {"rev-vdW-DF2": [-15.0, -10.7, -7.6], "r²SCAN+rVV10": [-16.8, -12.1, -8.9], "optB88-vdW": [-17.8, -12.9, -9.6], "RPBE": [-42.4, -33.3, -26.9], "range": [27.4, 22.6, 19.3], "range_without_RPBE": [2.8, 2.2, 2.0]}}, "from_the_gas": {"about": "Of an ideal gas that is trapped at every collision, and then either leaves or takes this step, on 15 sites a nm². It assumes a free way to where the path begins, which may be a ready hole in the layer, so the real chance may be orders of magnitude lower.", "collisions_per_site_and_s_at_10_Pa": [4900.0, 4500.0, 4100.0], "log10_chance_per_collision_if_the_way_in_is_free": {"rev-vdW-DF2": [-27.6, -23.9, -21.2], "r²SCAN+rVV10": [-29.0, -25.0, -22.2], "optB88-vdW": [-28.4, -24.5, -21.8], "RPBE": [-62.9, -53.0, -46.0], "range": [35.3, 29.1, 24.8], "range_without_RPBE": [1.4, 1.1, 1.0]}}}, "in_rev-vdW-DF2": {"apart": {"NbCl5*": "it lies clear of the slab"}, "along_the_path": {"before": {"eV_against_the_top_on_the_structures_mesh": -0.14, "parting_Nb1–Cl2_Å": 2.65, "bonded": "Nb to 3 Nb and 2 Si; Cl to 1 Nb (×3); Cl to 1 Si"}, "top": {"eV_against_the_top_on_the_structures_mesh": 0.0, "parting_Nb1–Cl2_Å": 3.32, "bonded": "Nb to 3 Nb and 2 Si; Cl to 1 Nb and 1 Si; Cl to 1 Nb (×2); Cl to 1 Si"}, "after": {"eV_against_the_top_on_the_structures_mesh": -0.04, "parting_Nb1–Cl2_Å": 3.66, "bonded": "Nb to 3 Nb and 2 Si; Cl to 1 Nb and 1 Si; Cl to 1 Nb (×2); Cl to 1 Si"}}, "at_the_top": {"bonds_to_the_slab_Å": {"Nb1–Si(s)": [2.58, 2.61], "Nb1–Nb(s)": [3.31, 3.44, 3.59], "Cl2–Nb(s)": [2.52], "Cl2–Si(s)": [2.63], "Cl3–Nb(s)": [2.56], "Cl4–Nb(s)": [2.53], "Cl6–Si(s)": [2.36]}, "own_bonds_Å": {"Nb1–Cl3": 2.42, "Nb1–Cl4": 2.43, "Nb1–Cl5": 2.33, "Nb1–Cl6": 2.47}, "bader_charge_e": -1.1, "bader_charges_e": {"Nb1": 1.63, "Cl2": -0.58, "Cl3": -0.54, "Cl4": -0.55, "Cl5": -0.5, "Cl6": -0.56}, "work_function_eV": {"the_layer_alone": 5.55, "with_it": 5.4}, "wavenumbers_cm-1": "20 69 89 106 126 127 140 145 174 191 210 237 240 247 274 326 336 362", "to_the_nearest_spectators_Å": ["Cl4–Cl(l) 2.95", "Cl6–Cl(l) 3.03", "Cl3–Cl(l) 3.18"], "structure_Å": "Nb1 0.00 0.00 1.18; Cl2 -2.77 -1.82 1.03; Cl3 2.35 -0.38 1.64; Cl4 0.89 2.26 1.15; Cl5 -0.30 -0.62 3.41; Cl6 -2.01 1.38 1.61; Nb(s) -2.06 -1.48 -1.36; Nb(s) 1.02 2.08 -1.37; Nb(s) 2.47 -0.73 -0.89; Si(s) -1.48 1.10 -0.67; Si(s) 0.27 -2.11 -0.28; Si(s) -4.52 -2.51 -0.80; Cl(l) 1.71 5.07 1.45; Cl(l) -4.66 0.74 0.29; Cl(l) 5.46 -0.09 2.22"}}, "notes": ["NbCl5* is bound differently on the clean face (Nb to 2 Nb and 5 Si; Cl to 1 Si (×2); Cl to 1 Nb (×2)), so the two faces' values are of unlike states.", "In RPBE the reactant lies above the free molecule at this structure, so barriers and rates from that state mean little there."], "doubts": ["Some of these results are doubtful; see the notes after them."], "notes_on_the_results": {"doubts": ["NbCl5*, with the layer, moves an atom of the slab by about 1.07 Å, so it doesn't simply lie on the face as that was cut.", "On PET-MAD 14 of 112 starts of NbCl5* on the clean face broke up, so it may split as it lands. Its state is only the lowest that stayed whole.", "On a rigid slab the saddle has no imaginary mode, so its lowest one is left out of the rates.", "The top, with the layer, moves an atom of the slab by about 1.29 Å, so it doesn't simply lie on the face as that was cut.", "The clean face's top moves an atom of the slab by 1.15 Å, so it doesn't simply lie on the face as that was cut."]}, "run_times": ["a search for a fragment's layers with the learned potential PET-MAD (107 atoms): 3,596 s on 16 vCPUs (AMD EPYC).", "anneals by molecular dynamics, and relaxations with a learned potential, and not DFT (99 atoms): 92 s on one shared H100.", "relaxations with a learned potential, and not DFT (99 atoms): 1 s on one shared H100.", "rev-vdW-DF2 relaxation of a slab in our DFT code, 5 runs (99 atoms): 76 to 235 s each on 16 vCPUs (AMD EPYC, Intel Xeon).", "rev-vdW-DF2 single point on a slab in our DFT code, with a search for lower electronic states, 4 runs (99 to 105 atoms): 21 to 525 s each on 16 vCPUs (AMD EPYC, Intel Xeon).", "a search for a fragment's poses with the learned potential PET-MAD (93 atoms): 1,149 s on 16 vCPUs (AMD EPYC).", "a search for a step's saddles with the learned potential PET-MAD, 2 runs (93 to 105 atoms): 1,419 to 1,469 s each on 16 vCPUs (AMD EPYC, Intel Xeon).", "a search for a fragment's poses among spectators with the learned potential PET-MAD (105 atoms): 1,517 s on 16 vCPUs (Intel Xeon).", "rev-vdW-DF2 search for a saddle and its ends in our DFT code, with the learned potential PET-MAD choosing the steps (105 atoms): 702 s on 16 vCPUs (AMD EPYC).", "r²SCAN+rVV10 single point on a slab in our DFT code, with a search for lower electronic states, 2 runs (99 to 105 atoms): 145 to 365 s each on 16 vCPUs (AMD EPYC, Intel Xeon).", "optB88-vdW single point on a slab in our DFT code, with a search for lower electronic states, 2 runs (99 to 105 atoms): 82 to 399 s each on 16 vCPUs (Intel Xeon).", "RPBE single point on a slab in our DFT code, with a search for lower electronic states, 2 runs (99 to 105 atoms): 53 to 97 s each on 16 vCPUs (Intel Xeon).", "rev-vdW-DF2 force constants of an adsorbate by finite differences in our DFT code (105 atoms): 467 s on 16 vCPUs (AMD EPYC)."]}